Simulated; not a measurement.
{"formula": "Ni8Ge2Si", "space_group": "Immm", "property": "electric field gradients and quadrupole couplings", "method": {"name": "r²SCAN", "program": "our DFT code", "known_error": "In our tests on 74 crystals, 83 quadrupole couplings of various elements lay typically 10% from the measured ones, and within 25% four times in five, though small ones can be far off."}, "notes": ["The gradients are for atoms at rest. Vzz is the tensor's principal value of largest size. A coupling is the size of eQVzz/h, for the isotope's tabulated quadrupole moment Q (Stone, IAEA, INDC(NDS)-0833, 2021). A site's number counts its element's sites in the structure's order."], "caution": "Some of these results are doubtful; see the notes after them.", "values": {"sites": {"Ni1": {"Vzz_1e21_V_per_m2": -2.36, "asymmetry": 0.62, "isotope": "61Ni", "quadrupole_coupling_size_MHz": 9.23, "highest_NQR_line_MHz": 4.9}, "Ni2": {"Vzz_1e21_V_per_m2": -3.7, "asymmetry": 0.07, "isotope": "61Ni", "quadrupole_coupling_size_MHz": 14.5, "highest_NQR_line_MHz": 7.25}, "Ni3": {"Vzz_1e21_V_per_m2": 2.14, "asymmetry": 0.61, "isotope": "61Ni", "quadrupole_coupling_size_MHz": 8.36, "highest_NQR_line_MHz": 4.43}, "Ge": {"Vzz_1e21_V_per_m2": 1.05, "asymmetry": 0.1, "Vzz_axis": "along c", "isotope": "73Ge", "quadrupole_coupling_size_MHz": 4.96, "highest_NQR_line_MHz": 0.826}, "Si": {"Vzz_1e21_V_per_m2": 1.0, "asymmetry": 0.9}}}, "structure": {"cell": {"a": 3.633, "b": 6.412, "c": 10.706}, "sites": [["Ni", "4g", 0, 0.2838, 0], ["Ni", "4i", 0, 0, 0.1505], ["Ni", "8l", 0, 0.2376, 0.3386], ["Ge", "4j", 0.5, 0, 0.3223], ["Si", "2b", 0, 0.5, 0.5]], "relaxed_in": "r²SCAN", "starting_structure": "a calculated one from the Alexandria database"}, "ground_state": {"method": "r²SCAN", "program": "our DFT code", "energy_above_hull_meV_per_atom": 48, "magnetic_order": "none"}, "notes_on_the_results": {"notes": ["By Löwdin's projections, Ge's p orbital along the axis of Vzz holds 1.07 electrons, and the two across it 1.11 each on average. These counts move charge from anions to cations, so they compare only between sites with like neighbours, and to about 0.03 electron. In our tests an imbalance of under 0.2 electron followed the gradient poorly.", "The gradient at Ni1, Ni2 and Ni3 is less sure than the known error says. In our repeats of gradients over 0.3 × 10²¹ V/m² that passed our other checks, our DFT code's and VASP's sizes differed by over a quarter at 17 of 48 sites of Ni and 12 of 44 of Ir, against 4% of all others.", "At Ni1, Ni2, Ni3 and Si, a coarser mesh of k-points may change the gradient by up to a quarter, or by 0.04 × 10²¹ V/m² where it is small.", "Where the asymmetry is near 1, Vzz's sign and axis say little."]}, "run_times": {"this_property": ["Our DFT code, r²SCAN single point with electric field gradients (11 atoms, 1,500 k-points): 25 s on 16 vCPUs (AMD EPYC).", "Our DFT code, r²SCAN single point with electric field gradients (11 atoms, 768 k-points): 56 s on 4 vCPUs (AMD EPYC).", "Our DFT code, r²SCAN single point (11 atoms, 768 k-points): 67 s on 4 vCPUs (AMD EPYC).", "Together these used 15 vCPU-minutes."]}}